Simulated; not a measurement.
{"formula": "K3AuGe4", "space_group": "Pmmn", "property": "electronic permittivity and Born charges", "method": {"name": "HSE06 perturbation theory, with the ions held, on the structure from r²SCAN", "program": "dft", "known_error": "In our tests of HSE06 on 19 crystals without moments, the electronic permittivity was typically 2% from the measured one, and at worst 35% too low."}, "notes": ["The structure's stability wasn't tested in HSE06.", "The values leave out spin–orbit coupling.", "The remaining notes are on the crystal's structure and ground state.", "In an intermetallic compound, boride, carbide or silicide of a transition metal, the gap in r²SCAN can be too wide as well as too narrow."], "caution": "Some of these results are doubtful; see the notes after them.", "values": {"electronic_permittivity": null, "refractive_index": null, "principal_refractive_indices": null, "birefringence": null, "reflectance_below_the_gap": null, "electronic_polarisability_Å3_per_formula_unit": null, "electronic_permittivity_tensor": null, "born_charges_e": null}, "structure": {"origin_choice": 2, "cell": {"a": 6.688, "b": 11.918, "c": 6.104}, "sites": [["K", "2a", 0.25, 0.25, 0.0761], ["K", "4e", 0.25, 0.0139, 0.6678], ["Au", "2b", 0.25, 0.75, 0.812], ["Ge", "4e", 0.25, 0.6346, 0.1744], ["Ge", "4f", 0.5462, 0.25, 0.5557]], "relaxed_in": "r²SCAN", "starting_structure": "a measured one from the Crystallography Open Database"}, "ground_state": {"method": "r²SCAN", "program": "dft", "energy_above_hull_meV_per_atom": 0, "magnetic_order": "none"}, "notes_on_the_results": {"notes": ["Those differ slightly, which adds to the error of any difference between the runs, and can by itself fail a check.", "The numbers that follow are only as calculated, and are too unsure to count as results. The response to a field didn't converge with the k-points of our usual mesh, and no finer one was run.", "Electronic permittivity ε∞, with the ions held: 6.00 along a, 5.20 along b and 11.67 along c, with a mean of 7.62. Well below the gap and above the vibrations, the mean gives a refractive index of 2.761, and the birefringence is 1.136.", "Born charges in e, as means over directions: K1 +1.38 (principal values +0.95, +1.40 and +1.78), K2 +1.10 (principal values +0.84, +1.00 and +1.47), Au −0.16 (principal values −0.68, −0.68 and +0.90), Ge1 −0.79 (principal values −1.16, −0.79 and −0.42), Ge2 −0.92 (principal values −1.30, −0.93 and −0.53).", "Where the gap without exact exchange is narrow or closed, as it is here, HSE06's electronic permittivity can be far off."]}, "run_times": {"this_property": ["HSE06 single point (16 atoms, 18 k-points): 18 s on 16 vCPUs (AMD EPYC).", "HSE06 DFPT permittivity and Born charges with their ground state (16 atoms, 18 k-points): 25 min on 32 vCPUs (AMD EPYC).", "r²SCAN DFPT permittivity and Born charges with their ground state (16 atoms, 18 k-points): 2.8 min on 16 vCPUs (AMD EPYC).", "r²SCAN DFPT permittivity and Born charges with their ground state (16 atoms, 48 k-points, 224-point k-mesh for the density and further k-points of its own for the field's response): 4.3 min on 16 vCPUs (AMD EPYC).", "Together these used 15 vCPU-hours."]}}